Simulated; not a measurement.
{"material": "amorphous Sb₂₉Te₇₁", "nominal_atomic_percent": {"Sb": 29.0, "Te": 71.0}, "how_its_cells_were_made": "A learned potential (a NEP) cooled 6 melts of about 100 atoms (starting temperature 1200 K) at 0.7 to 2.1 K/ps, under 0.3 GPa, and another, PET-MAD, annealed them. VASP, in r²SCAN+rVV10 without spin, then relaxed each glass's atoms and volume at 0 K. The melts were cooled under a load, which was chosen to bring six trial glasses near their measured densities. So fast a quench leaves more disorder than a real glass has, and the composition may really crystallise or unmix.", "cell": "Number 1 of 6. One cell's values scatter about the glass's.", "atoms_in_the_cell": {"Sb": 28, "Te": 69}, "structure": {"method": "A learned potential's quench, last relaxed in r²SCAN+rVV10 by our DFT code.", "cubic_cell_side_angstrom": 15.144, "positions_angstrom": {"Sb": [[1.09, 10.72, 11.54], [12.83, 6.67, 11.98], [13.13, 12.76, 2.24], [2.09, 7.95, 6.93], [6.89, 1.94, 10.68], [2.4, 1.17, 9.0], [4.12, 2.25, 15.14], [4.74, 9.75, 9.71], [6.46, 1.34, 3.68], [8.45, 13.85, 1.38], [13.21, 6.48, 1.07], [9.45, 2.68, 6.45], [11.76, 3.04, 2.85], [14.39, 5.98, 4.84], [12.32, 9.55, 4.58], [8.6, 7.95, 4.95], [13.13, 13.43, 10.61], [2.2, 6.25, 1.26], [6.67, 10.33, 2.1], [0.74, 14.61, 14.9], [8.82, 10.74, 8.6], [8.93, 10.58, 14.15], [4.18, 8.56, 13.73], [3.27, 13.27, 3.06], [11.66, 13.11, 7.1], [12.28, 2.19, 12.17], [2.47, 3.86, 12.12], [14.92, 5.45, 9.09]], "Te": [[3.53, 14.5, 0.18], [0.72, 13.53, 11.46], [4.24, 1.61, 12.05], [7.29, 1.24, 0.93], [4.65, 5.46, 0.25], [4.06, 7.27, 11.16], [14.95, 0.49, 2.32], [14.47, 8.37, 2.79], [6.15, 9.54, 5.64], [0.21, 11.84, 0.58], [3.93, 10.32, 1.47], [10.59, 15.12, 3.3], [6.81, 4.54, 9.66], [12.62, 1.13, 0.83], [6.02, 13.49, 3.7], [5.14, 13.47, 10.04], [9.92, 13.88, 13.92], [11.28, 5.46, 7.23], [1.43, 10.06, 4.67], [0.55, 14.75, 7.44], [13.45, 11.47, 8.63], [6.63, 12.12, 14.95], [8.77, 15.12, 5.48], [2.23, 5.81, 4.92], [6.57, 6.07, 4.13], [6.63, 3.21, 6.83], [11.92, 10.73, 12.24], [13.87, 3.64, 6.63], [10.35, 7.06, 1.41], [14.36, 4.21, 2.44], [9.91, 1.62, 9.2], [12.56, 12.89, 14.46], [9.82, 13.33, 9.32], [2.64, 5.33, 8.75], [8.89, 7.18, 7.62], [12.64, 1.57, 5.09], [1.5, 8.24, 14.54], [2.12, 10.59, 8.86], [3.83, 2.72, 2.94], [12.99, 8.7, 13.95], [7.69, 10.34, 11.6], [7.19, 13.49, 11.88], [2.66, 3.17, 6.96], [6.84, 5.26, 12.49], [8.26, 3.94, 3.73], [9.47, 4.72, 13.11], [14.39, 7.84, 7.38], [13.35, 0.45, 8.62], [9.14, 7.82, 11.36], [3.37, 8.09, 3.23], [11.21, 6.19, 4.48], [11.27, 3.88, 10.12], [9.76, 1.84, 13.42], [7.53, 8.36, 0.26], [3.08, 12.01, 5.73], [6.11, 11.87, 7.79], [3.61, 11.16, 12.68], [11.21, 9.1, 9.95], [14.05, 11.83, 4.96], [1.4, 2.96, 14.62], [6.03, 0.75, 8.24], [0.45, 2.53, 10.6], [11.24, 10.56, 2.13], [13.17, 4.41, 13.74], [0.47, 6.88, 11.44], [9.07, 4.64, 0.89], [9.91, 11.16, 5.92], [5.31, 7.8, 7.62], [2.53, 0.66, 4.36]]}}, "density": {"method": "The volume that VASP's r²SCAN+rVV10 gave after the learned potential's quench.", "known_error": "It was about 4% under the measured density in 32 chalcogenide glasses and films.", "g_per_cm3": 5.84}, "thermal_conductivity": {"method": "Calculated by the harmonic theory of Allen and Feldman, in r²SCAN+rVV10 without spin, by our plane-wave PAW DFT code. That relaxed the cell's atoms again at its volume, to 0.003 eV/Å, and found its force constants by perturbation theory, at 300 eV and Γ. They were interpolated to 4×4×4 wavevectors, with the long-ranged forces of the Born charges. A mode's diffusivity sums its couplings to the others by the heat flux, and we gave that sum's delta function a Gaussian's standard deviation of 0.26 meV, which is four spacings of the lower half of the modes. The modes have Bose–Einstein statistics, and the structure is frozen at every temperature. Anharmonicity, the long free paths of sound waves, any electrons' heat and a film's interfaces are left out.", "known_error": "It usually reads low, and it failed its check on changes. For about 35 chalcogenide glasses and films at room temperature, it gave a median of about 0.75 of the measured value, and 0.6 to 1.15 for eight in ten. Most bulk selenides read about 0.7, as did Ge₂Sb₂Te₅, the best-measured film, while one laboratory's films and two Te-rich glasses mostly read high. It followed the changes among bulk Ge–Ga–Se glasses, but among like tellurides it did worse than assuming none. Other temperatures are unchecked, and many such glasses soften or crystallise below 600 K.", "cautions": ["Some of these results are doubtful; see the notes after them."], "at_300_k_w_per_m_k": 0.16, "along_x_y_and_z_at_300_k_w_per_m_k": [0.144, 0.151, 0.185], "by_temperature_w_per_m_k": {"100 K": 0.149, "150 K": 0.156, "200 K": 0.158, "250 K": 0.159, "300 K": 0.16, "400 K": 0.161, "500 K": 0.161, "600 K": 0.161}, "notes_on_the_results": {"cautions": ["In this cell, some interpolated modes away from Γ are imaginary, and are left out."]}}, "dielectric_response": {"method": "Perturbation theory in r²SCAN+rVV10 by our DFT code, on one shifted k-point, with the ions' part from the harmonic modes at Γ. One soft mode can dominate that part in a cell.", "known_error": "These weren't checked against measurements, and defect levels in a quenched cell's gap can inflate them. In 99 chalcogenide cells the electronic constant was a median 6% above that of a method in VASP, and the static one 9%. In this cell, the program warned that the k-points may be too few for this response.", "electronic_dielectric_constant": 21.1, "static_dielectric_constant": 58.0, "mean_born_charges_e": {"Sb": 3.4, "Te": -1.38}}, "notes_on_the_results": {"remarks": ["4 of the 6 melts showed Bragg peaks at first, and ended amorphous only when cooled again, faster."]}, "run_times": ["r²SCAN+rVV10 relaxation, perturbation theory with a field and Allen–Feldman sums in our DFT code (97 atoms): 2,963 s on 16 vCPUs (AMD EPYC)."]}